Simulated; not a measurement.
{"step": "BN* → B* + N*", "face": "tetragonal MoSi₂(112)", "about": "Part of a survey of atoms and small clusters of C, B, Si and P, some with N or O, which a precursor or co-reactant might leave in the thermal atomic layer deposition of MoSi2 on itself. The slab was cut from the crystal at rev-vdW-DF2's lattice (a = 3.215, c = 7.867 Å), and is 8.3 Å thick, with its lowest 57% of atoms held and Si outermost. In rev-vdW-DF2 it had the lowest surface energy of 19 endings of 9 low-index faces that aren't polar, each in its smallest cell, at chemical potentials midway between those of the film's equilibria with its two neighbouring solids. In rev-vdW-DF2's tests of this slab with Cl, CO and an adatom, a finer k-mesh than the energies' moved an energy of adsorption by up to 0.02 eV (1.8%), a wider cell (where the site was the same) by 0.03 eV (2.3%), and more held layers by 0.09 eV (7.4%), where the percentages are of those energies' mean size. Its outer atoms shift off their symmetric places, in patterns that lie within 0.02 eV a cell of one another. The film is taken to be this form of the crystal, though it may grow in another, or be amorphous.", "method": "Plane-wave PAW DFT in our DFT code. rev-vdW-DF2 made the structures and vibrations, from starts that learned potentials proposed, and r²SCAN+rVV10, optB88-vdW and RPBE are single points on those structures. optB88-vdW is close kin to rev-vdW-DF2, so their agreement shows little, and RPBE has no dispersion, so it binds large fragments too weakly. A star marks what is adsorbed. Each fragment is alone in its cell on a clean face, where a film that grows is crowded and rough. Energies are electronic, with no zero-point energy unless they say so. The slab is Mo24Si60, with its lowest 48 atoms held, in a cell of 1.24 nm² by 22.5 Å, with a dipole correction. Its k-mesh is 2×2 shifted for structures and 3×3 for energies, which are extrapolated from a Gaussian smearing of 0.2 eV. Each energy had a search for lower electronic states. rev-vdW-DF2's also tested for a magnet, and the other methods have spin only where it found one. Wavenumbers are with the slab held still, so by the reduced mass the stretch of a bond to one of its atoms is too low, by up to about half where that atom is much the lighter. Reactants and products are each at their lowest found, and apart, from runs that aren't among those timed here. Atoms count as bonded within 1.22 times the sum of their covalent radii plus 0.1 Å, and hollows of different stacking aren't told apart.", "search": "The learned potential PET-MAD began 18 scans and 40 guesses with the bonds half made, and refined the lowest, which it also tried at 24 other places. Another learned potential climbed from 32 copies of the lowest tops. DFT tried 3 of the lowest paths, and a lower one may exist. Moves between sites and conformers are taken to be faster than the step. One calculator jumped between all these structures, which is the likely cause of any warning on its trajectory's energy.", "known_errors": ["Against 15 barriers of small molecules on Ru, Rh, Ir and NiAl, derived from measurements (three are those of functionals that match molecular beams, one of them RPBE), the mean absolute error was 0.41 eV (46% of the mean size) in rev-vdW-DF2, 0.50 (55%) in r²SCAN+rVV10, 0.35 (39%) in optB88-vdW and 0.16 (18%) in RPBE. On average rev-vdW-DF2 put the 7 from the gas 0.56 eV (77%) too low, the 5 splittings on the surface 0.29 eV (31%) too low and the 3 recombinations 0.28 eV (22%) too high. In rev-vdW-DF2, 29 differences between them of over 0.2 eV (0.87 on average) were 58% off, and 86% had the right sign. So rev-vdW-DF2 missed our pass mark (0.2 eV and 25%, with differences under 50% off and 85% right in sign). RPBE met it. Trends between faces are barely tested. No measured case had a halogen, a precursor or a large ligand, or was on Mo or a silicide.", "No measured case had B, Si, P, a bare cluster or a C–C scission, and the error in an energy of formation grows with each atom.", "A random 162 steps were searched again on PET-MAD alone, about three times as hard and from another seed. In rev-vdW-DF2 its top was over 0.1 eV lower (about 14% of a typical barrier) in 24, and that much higher in 11. Only 10 of the lower ones were converged saddles that lead to the products, and those were at most 0.5 eV lower.", "As a test of the program alone, VASP made r²SCAN+rVV10 single points on the same structures for 1099 steps of smaller fragments without spin. Its barriers differed from our DFT code's by a mean 0.004 eV (0.6% of their mean size), and by at most 0.03."], "outcome": "The top is a saddle that was converged on DFT's forces, with a negative curvature along its mode. DFT relaxations from its two sides gave the structures before and after it. Those could stop at 0.05 eV/Å, so either may be a shelf and no true minimum.", "top_above_the_reactants_eV": {"rev-vdW-DF2": 1.34, "r²SCAN+rVV10": 1.51, "optB88-vdW": 1.31, "RPBE": 1.42, "range": "0.20 eV, 14% of their mean size (0.20 eV without RPBE)"}, "reaction_energy_eV": {"rev-vdW-DF2": -0.16, "r²SCAN+rVV10": -0.14, "optB88-vdW": -0.19, "RPBE": -0.05, "range": "0.14 eV, 104% of their mean size (0.05 eV without RPBE)", "signs": "agree"}, "rates": {"about": "By transition-state theory, at kT/h over the highest in free energy of the top and the two sides, with no tunnelling, diffusion or count of equivalent paths. Where two fragments meet, a constant is per site, and is to be multiplied by both coverages. The adsorbate's atoms vibrate harmonically on a rigid slab, with imaginary modes and those under 50 cm⁻¹ raised to that, which understates the entropy of what is loosely bound.", "°C": [200, 300, 400], "forward": {"rev-vdW-DF2_zero_point_change_to_the_top_eV": -0.05, "rev-vdW-DF2_prefactor_over_the_top_at_300_°C_per_s": "6.3e+12", "log10_rate_constant_per_s": {"rev-vdW-DF2": [-1.1, 1.4, 3.1], "r²SCAN+rVV10": [-2.8, -0.1, 1.9], "optB88-vdW": [-0.7, 1.7, 3.4], "RPBE": [-1.8, 0.8, 2.6], "range": [2.1, 1.8, 1.5], "range_without_RPBE": [2.1, 1.8, 1.5]}}, "backward": {"rev-vdW-DF2_zero_point_change_to_the_top_eV": -0.04, "rev-vdW-DF2_prefactor_over_the_top_at_300_°C_per_s": "9.2e+12", "log10_rate_constant_per_s": {"rev-vdW-DF2": [-2.7, 0.1, 2.0], "r²SCAN+rVV10": [-4.2, -1.1, 1.0], "optB88-vdW": [-2.6, 0.2, 2.1], "RPBE": [-2.3, 0.4, 2.3], "range": [1.9, 1.5, 1.3], "range_without_RPBE": [1.6, 1.3, 1.1]}}}, "in_rev-vdW-DF2": {"apart": {"BN*": "B to 1 Mo and 2 Si; N to 1 Mo and 1 Si", "B*": "B to 3 Mo and 4 Si", "N*": "N to 1 Mo and 2 Si"}, "along_the_path": {"before": {"eV_against_the_top_on_the_structures_mesh": -1.2, "parting_B1–N2_Å": 1.42, "bonded": "B to 1 Mo and 1 Si; N to 1 Mo and 2 Si"}, "top": {"eV_against_the_top_on_the_structures_mesh": 0.0, "parting_B1–N2_Å": 2.14, "bonded": "B to 1 Mo and 3 Si; N to 1 Mo and 2 Si"}, "after": {"eV_against_the_top_on_the_structures_mesh": -1.39, "parting_B1–N2_Å": 3.63, "bonded": "B to 3 Mo and 4 Si; N to 1 Mo and 2 Si"}}, "at_the_top": {"bonds_to_the_slab_Å": {"B1–Si(s)": [2.01, 2.09, 2.4], "B1–Mo(s)": [2.16], "N2–Si(s)": [1.76, 1.84], "N2–Mo(s)": [2.19]}, "bader_charge_e": -2.72, "bader_charges_e": {"B1": -0.87, "N2": -1.85}, "work_function_eV": {"clean": 4.58, "with_it": 4.7}, "d_band_centre_of_the_bonded_atoms_when_clean_eV": -0.28, "largest_move_of_a_slab_atom_Å": 0.85, "wavenumbers_cm-1": "321i 358 448 479 584 638", "structure_Å": "B1 0.00 0.00 0.02; N2 1.56 1.39 0.49; Si(s) -0.70 0.93 -1.72; Mo(s) 1.76 0.06 -1.23; Si(s) -2.22 -0.79 -0.46; Si(s) -0.10 -1.89 0.68; Si(s) 0.83 2.72 -0.42; Si(s) 3.36 1.52 0.16"}}, "doubts": ["Some of these results are doubtful; see the notes after them."], "notes_on_the_results": {"doubts": ["B* moves an atom of the slab by 1.0 Å, so it doesn't simply lie on the face as that was cut.", "B* has an atom of B sunk below the slab's outer ones, and lies 0.69 eV in rev-vdW-DF2 under its lowest pose without that. Sites under a face weren't sought, so another face's or fragment's may have been missed.", "N* moves distant atoms of the slab by up to 0.46 Å, so its energy may include a change of the face itself.", "The top moves an atom of the slab by 0.85 Å, so it doesn't simply lie on the face as that was cut."]}, "run_times": ["a search for a fragment's poses with the learned potential PET-MAD (86 atoms): 140 s on 16 vCPUs (AMD EPYC).", "a search for a step's saddles with the learned potential PET-MAD (86 atoms): 519 s on 16 vCPUs (Intel Xeon).", "rev-vdW-DF2 search for a saddle and its ends in our DFT code, with the learned potential PET-MAD choosing the steps (86 atoms): 2,528 s on 16 vCPUs (Intel Xeon).", "rev-vdW-DF2 relaxation of a slab in our DFT code (84 atoms): 23 s on 16 vCPUs (AMD EPYC).", "rev-vdW-DF2 single point on a slab in our DFT code, with a search for lower electronic states, 3 runs (84 to 86 atoms): 14 to 284 s each on 16 vCPUs (AMD EPYC, Intel Xeon).", "r²SCAN+rVV10 single point on a slab in our DFT code, with a search for lower electronic states, 2 runs (84 to 86 atoms): 67 to 152 s each on 16 vCPUs (AMD EPYC, Intel Xeon).", "optB88-vdW single point on a slab in our DFT code, with a search for lower electronic states, 2 runs (84 to 86 atoms): 32 to 36 s each on 16 vCPUs (AMD EPYC).", "RPBE single point on a slab in our DFT code, with a search for lower electronic states, 2 runs (84 to 86 atoms): 15 to 51 s each on 16 vCPUs (AMD EPYC, Intel Xeon).", "searches for saddles and their ends with a learned potential, and not DFT (86 atoms): 22 s on one shared H100.", "rev-vdW-DF2 force constants of an adsorbate by finite differences in our DFT code (86 atoms): 133 s on 16 vCPUs (AMD EPYC)."]}